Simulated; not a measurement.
{"formula": "Zn2MoO4(TeO3)", "space_group": "P2_1", "property": "relaxed structure and ground state", "method": {"name": "r²SCAN+rVV10", "program": "dft", "spin_orbit_shift_from": {"band gap": "r²SCAN+rVV10+SOC", "formation energy": "r²SCAN+rVV10+SOC"}, "in_general": "The crystal is relaxed with density functional theory in a plane-wave PAW code, using r²SCAN+rVV10, with spin. That is r²SCAN, a meta-GGA functional, with the nonlocal rVV10 term for dispersion forces. DFT starts from a learned potential's guess (PET-MAD or PET-OMat) where that lies near the starting structure, and from the starting structure too where the guess goes far. A few collinear magnetic orders are tried wherever a moment survives, and the relaxation keeps the starting symmetry unless such an order lowers it. All this is at 0 K, for perfectly ordered crystals, without zero-point energy, spin–orbit coupling or a Hubbard U."}, "structure": {"cell": {"a": 5.152, "b": 8.244, "c": 7.2, "beta": 98.71}, "sites": [["Zn", "2a", 0.0204, 0, 0.2619], ["Zn", "2a", 0.4527, 0.1831, 0.9913], ["Mo", "2a", 0.4284, 0.6735, 0.4869], ["Te", "2a", 0.0173, 0.8981, 0.8527], ["O", "2a", 0.1881, 0.3521, 0.9573], ["O", "2a", 0.2062, 0.7015, 0.8599], ["O", "2a", 0.2378, 0.5137, 0.5558], ["O", "2a", 0.238, 0.8514, 0.454], ["O", "2a", 0.258, 0.9899, 0.0505], ["O", "2a", 0.282, 0.2012, 0.3431], ["O", "2a", 0.4896, 0.116, 0.7337]], "relaxed_in": "r²SCAN+rVV10", "starting_structure": "a measured one from the Crystallography Open Database", "before_relaxation": {"space_group": "P2_1", "cell": {"a": 5.178, "b": 8.409, "c": 7.241, "beta": 99.35}, "sites": [["Zn", "2a", 0.022, 0, 0.2605], ["Zn", "2a", 0.4488, 0.1796, 0.9894], ["Mo", "2a", 0.4222, 0.6718, 0.4842], ["Te", "2a", 0.0161, 0.8909, 0.855], ["O", "2a", 0.1885, 0.3497, 0.9567], ["O", "2a", 0.2038, 0.6986, 0.8655], ["O", "2a", 0.2233, 0.5185, 0.551], ["O", "2a", 0.2439, 0.848, 0.4499], ["O", "2a", 0.2551, 0.9883, 0.0461], ["O", "2a", 0.2916, 0.1963, 0.3427], ["O", "2a", 0.4939, 0.1125, 0.7319]]}}, "values": {"volume_Å3_per_atom": 13.74, "density_g_per_cm3": 5.12, "formation_energy_eV_per_atom": -1.722, "cohesive_energy_eV_per_atom": 4.61, "band_gap_eV": 3.72, "least_direct_gap_eV": 3.78, "formation_energy_with_spin_orbit_eV_per_atom": -1.717, "band_gap_with_spin_orbit_eV": 3.71, "magnetic_order": "none"}, "measured": ["Measured at 293 K: a = 5.178 Å, b = 8.409 Å, c = 7.241 Å and β = 99.35° (Nguyen et al., Inorganic Chemistry, 2011; COD 4325287). The relaxed volume is 2.8% smaller. In the measured cell, the relaxed fractional coordinates put every atom within 0.10 Å of its measured place."], "notes_on_the_results": {"notes": ["Relaxed Zn₂MoO₄(TeO₃): space group P2_1, 22 atoms in the primitive cell, 13.74 Å³ per atom, 5.12 g/cm³", "Neighbours: Zn1 has 6 O at 2.01 to 2.16 Å [ZnO₆ octahedron, angles 74 to 109°]. Zn2 has 4 O at 1.92 to 1.97 Å [ZnO₄ tetrahedron, angles 96 to 125°]. Mo has 4 O (2 at 1.76, 1 at 1.77 and 1 at 1.80 Å) [MoO₄ tetrahedron, angles 106 to 112°]. Te has 3 O (2 at 1.89 and 1 at 1.90 Å) [TeO₃ trigonal pyramid]. O1, O2 and O5 have 1 Te at 1.89 to 1.90 Å and 2 Zn at 1.92 to 2.15 Å. O3, O4, O6 and O7 have 1 Mo at 1.76 to 1.80 Å and 1 Zn at 1.97 to 2.16 Å (Mo–O–Zn 120 to 147°). The shortest Zn–Mo distance is 3.44 Å and Zn–Zn 3.51 Å.", "Formation energy: −1.722 eV per atom, from hcp Zn (space group P6_3/mmc), bcc Mo (space group Im-3m), trigonal Te (space group P3_121) and O₂ molecules.", "Magnetism: no moments survive from a start with parallel spins.", "Band gap (r²SCAN+rVV10): 3.72 eV, indirect, from a point near k = (0, 0.33, 0) to Γ. At their nearest, the two edges' k-points lie 0.25 Å⁻¹ apart. The least direct gap is 3.78 eV, at a point near k = (0, 0.19, 0). Here k is in the reciprocal axes of the conventional cell.", "Band gap in r²SCAN+rVV10, with spin–orbit coupling: 3.71 eV, against 3.72 eV without it. With it the least direct gap is 3.76 eV.", "In r²SCAN+rVV10 the coupling raises the formation energy by 0.005 eV per atom, to −1.717."]}, "run_times": {"this_calculation": ["The learned potential PET-MAD, first guess at the structure, which DFT may not use (22 atoms): 12 s on 4 vCPUs (AMD EPYC).", "r²SCAN+rVV10 single point, 2 runs (22 atoms): 18 s (36 k-points, spin-polarised) and 31 s (126 k-points) on 16 vCPUs (Intel Xeon).", "r²SCAN+rVV10 single point (22 atoms, 24 k-points): 27 s on 4 vCPUs (Intel Xeon).", "r²SCAN+rVV10 relaxation (22 atoms, 36 k-points, 7 steps): 17 s on 16 vCPUs (AMD EPYC).", "r²SCAN+rVV10 single point with band energies, 3 runs (22 atoms, 36 k-points): from 6 s (bands at 8 k-points) to 19 s (bands at 95 k-points) on 16 vCPUs, summing to 42 s.", "r²SCAN+rVV10+SOC single point with band energies (22 atoms, 24 k-points, bands at 16 k-points): 20 s on 16 vCPUs (AMD EPYC).", "Together these used 37 vCPU-minutes."]}}